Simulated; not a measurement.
{"formula": "LaCu3Rh4O12", "space_group": "Im-3", "property": "infrared spectrum", "method": {"name": "r²SCAN, from the harmonic vibrations at Γ and the Born charges", "program": "dft", "known_error": "In our tests of r²SCAN on 200 measured infrared and Raman lines of 41 crystals, half of the frequencies were within 1.6% and nine in ten within 7%, soft ones worst, but no intensity was compared with a measurement."}, "notes": ["By symmetry, the optical modes are 2Ag + 2Eg + 4Tg, seen in Raman spectra alone; 11Tu, seen in infrared spectra alone; and 2Au + 2Eu, seen in neither.", "Only a few kinds of bond are examined in naming a mode's motion, so it may also stretch others.", "The lines are at their harmonic, transverse frequencies. Stability away from Γ wasn't calculated. Intensities are areas, averaged over directions and for a mole of the formula as it's written. A relative one has the largest as 100, and is null where symmetry forbids the line. Only the main shares of the kinetic energy are given.", "The remaining notes are on the crystal's structure and ground state.", "r²SCAN puts Cu's and Ag's filled d levels too high, so such a compound's gap is typically 0.8 to 1.5 eV too narrow, and can close."], "caution": "Some of these results are doubtful; see the notes after them.", "structure": {"cell": {"a": 7.447}, "sites": [["La", "2a", 0, 0, 0], ["Cu", "6b", 0, 0.5, 0.5], ["Rh", "8c", 0.25, 0.25, 0.25], ["O", "24g", 0, 0.1667, 0.3114]], "relaxed_in": "r²SCAN", "starting_structure": "a calculated one from the Alexandria database"}, "values": {"infrared_active_lines": 11, "strongest_line_cm-1": null}, "ground_state": {"method": "r²SCAN", "program": "dft", "energy_above_hull_meV_per_atom": 0, "magnetic_order": "none"}, "notes_on_the_results": {"notes": ["In r²SCAN the gap is only 0.05 eV, under our limit of 0.1 eV, below which the response to a field may not be converged. So the spectrum's numbers are only as calculated, and none but the number of lines counts as a value.", "The second strongest line, at 311 cm⁻¹, is 87% as strong as the strongest, so a small error could make them change places.", "The Born charges, as means over directions and each element's atoms, are 4.72 for La, 1.86 for Cu, −0.24 for Rh and −0.78 for O. A line's dipole needn't follow from the mean Born charges, since their principal values run from −0.01 to 4.37 for Cu, from −1.85 to 2.98 for Rh and from −1.61 to 0.34 for O. A flat surface's strongest phonon polariton, at which the permittivity is −1, lies at 583 cm⁻¹."]}, "run_times": {"this_property": ["r²SCAN DFPT Γ-point phonons, permittivity and Born charges with their ground state (20 atoms, 6×6×6 k-mesh, 13×13×13 k-mesh for the density and further k-points of its own for the field's response): 4.7 min on 16 vCPUs (Intel Xeon)."]}}